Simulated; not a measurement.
{"formula": "CaCu2ZnGa", "space_group": "Imm2", "property": "optical response and colour of a metal", "method": {"name": "r²SCAN", "program": "dft", "known_error": "In our tests on 21 metals, its reflectance near 633 nm missed the measured one by 4 percentage points in the median, but by 19 to 28 in copper, TiN and AuAl₂, and in an earlier test by 38 in VN."}, "notes": ["The spectrum is that of independent particles, without local fields or spin–orbit coupling. The free electrons' damping isn't calculated, but taken as 0.1 eV. The transitions between bands are smeared by 0.1 eV, and their lifetimes, which would smooth peaks and dips, are left out.", "A reflectance is a flat surface's at normal incidence, and the colour is that of its mirror reflection in daylight. They and ε are means over polarisations. The film is free-standing and has that mean ε, and the sunlight is AM1.5G. The sphere is far smaller than the wavelength, and a value for a range is a mean over photon energy.", "r²SCAN puts the filled d bands of Cu too high, so any transitions from them begin too low, in a true metal by some tenths of an eV.", "The lowest plasmon is taken as the first energy at which ε₁ rises through zero with an ε₂ under 2, or under 5 if that zero is sharp. The strongest peak of energy loss can lie far higher. Over 8 eV ε₁ often grazes zero, so the plasmon can be many eV wide, and another zero could have counted. Its energy hasn't been tested against measurement."], "structure": {"cell": {"a": 4.171, "b": 4.237, "c": 9.898}, "sites": [["Ca", "2a", 0, 0, 0], ["Cu", "2a", 0, 0, 0.3804], ["Cu", "2b", 0, 0.5, 0.2519], ["Zn", "2b", 0, 0.5, 0.7554], ["Ga", "2a", 0, 0, 0.6216]], "relaxed_in": "r²SCAN", "starting_structure": "a calculated one from the Alexandria database"}, "values": {"unscreened_plasma_energy_of_free_electrons_eV": 6.1, "least_unscreened_plasma_energy_over_polarisations_eV": 5.59, "polarisation_of_plasmon_and_onset": "along a", "lowest_plasmon_eV": 11.97, "interband_onset_eV": null, "reflectance_percent": {"450 nm": 65, "550 nm": 76, "633 nm": 75, "650 nm": 74}, "permittivity_at_633_nm": {"ε1": -16, "ε2": 15}, "interband_ε2": {"0.5 eV": 61, "0.75 eV": 55, "1 eV": 35, "1.25 eV": 29, "1.5 eV": 22, "2 eV": 13, "3 eV": 5.9, "5 eV": 5.3}, "plasmonic_quality_−ε1/ε2_at_633_nm": 1.1, "colour_CIELAB": {"L*": 89, "a*": -4, "b*": 8, "C*": 9}, "sunlight_absorbed_by_an_opaque_piece_percent": 26, "daylight_through_a_10_nm_film_percent": 31, "width_of_hyperbolic_range_eV": 0.0, "absorption_of_a_small_sphere_in_water_um2_per_um3": {"400 to 700 nm": 24, "700 to 1350 nm": 3.6}, "mean_interband_ε2_from_800_to_2500_nm": 40}, "ground_state": {"method": "r²SCAN", "program": "dft", "energy_above_hull_meV_per_atom": 85, "magnetic_order": "none"}, "notes_on_the_results": {"notes": ["The free electrons' plasma energy is 6.10 eV (6.6 along a, 6.1 along b and 5.6 along c). The plasmon is given for light polarised along a, where the crystal conducts best. With the transitions between bands, the lowest plasmon lies at 11.97 eV, where that polarisation's ε₁ rises through zero and ε₂, with the free electrons' part, is 0.70.", "For light polarised along a, the ε₂ of the transitions between bands is already over 1 at 0.3 eV, the lowest energy that is looked at, so no onset is given. A clear window, in which it stays under 1 just above the plasmon, is looked for only where the plasmon lies under 5 eV.", "At 633 nm, by axis, ε is −18 + 14i along a, −8.8 + 19i along b and −21 + 11i along c. Depending on the polarisation, it reflects 77% along a, 63% along b and 83% along c, a contrast of 20 points.", "The absorption of a small sphere of it in water has no strong, clear peak between 0.5 and 5 eV, but rises to 97 μm² per μm³ by 5 eV. The sphere's plasmon needs ε₁ near −3.5 and a small ε₂."]}, "run_times": {"this_property": ["r²SCAN single point with independent-particle optics (5 atoms, 768 k-points, 384-point k-mesh for the optics, 71 bands, k·p interpolation between the k-points): 58 s on 4 vCPUs (AMD EPYC)."]}}